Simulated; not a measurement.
{"material": "amorphous Be₀.₉Ti₀.₁O₁.₁ on Ge", "family": "amorphous insulators on silicon, germanium and other cubic channels", "design": {"channel": "Ge", "host": "Be", "guest": "Ti", "share": 0.1, "nitrogen": 0}, "what": "one periodic stack of amorphous Be₀.₉Ti₀.₁O₁.₁ and Ge(001), with two interfaces", "formula": "Be75Ti8Ge88O107", "method": "A stack is periodic, with two abrupt interfaces on Ge(001), and has no native oxide, interlayer, hydrogen or fixed charge. The insulator has just enough extra anions to take the electrons of the faces' cut bonds. The insulator was melted and quenched between the faces by the learned potential PET-MAD, with every mass set to 25 u, under restraints that keep the channel whole, its back bonds free of anions, the anions apart and the film unpolarised. Then r²SCAN relaxed it for up to about eight steps at one k-point, with the channel's inner planes held, and lined up the two sides by the potentials at their atoms. The insulator's edges are medians over 6 cells of the glass alone, which PET-MAD quenched and r²SCAN relaxed. They are from PBE0 with 1/ε∞ of exact exchange, in one snapshot of PET-MAD's zero-point and 300 K vibrations. The channel's edges are HSE06's at r²SCAN's lattice, with the valence edge raised as spin–orbit coupling raises r²SCAN's. The code is our DFT code, but for the channel's lattice and spin–orbit shift and the glass's ε∞, which are VASP's.", "check_against_measurements": {"summary": "This method failed its check, against internal photoemission from one group on 12 channels and photoemission from seven groups on silicon. Between channels, a change in the insulator's conduction edge over the channel's valence edge was 0.68 eV off (root mean square), where 0.5 was allowed and predicting no change gives 0.70. A change of insulator was 0.69 eV off for electrons, against 0.64, and 0.87 for holes, against 0.92. Without silica, both were about twice as far off as predicting no change. Against internal photoemission, the conduction edges of insulators other than silica lay 0.5 eV too low on silicon, on average, and 0.5 eV too high on germanium. Barriers for holes were 0.7 eV too high on average, and Al₂O₃'s and HfO₂'s on silicon 0.9 to 2.3 eV too high. Nine of the alloy channels weren't compared, SiGe among them. The channel's gap, which the barrier for electrons subtracts, is unchecked, as are the density, the permittivity and the bonds.", "properties": {}}, "caveats": ["The potential feels no long-range field, and it sets where the ions near the interface end up, and so the interface's dipole. Melting eight pairs again in r²SCAN moved their mean barriers by up to 0.7 eV, and the standard errors leave that out.", "A stack has a gap if r²SCAN gives it over 0.3 eV at its one k-point. The others are averaged in, and the mean is unsound if they are the majority.", "By our own rule, a cell is partly crystallised if its cations' strongest Bragg peak is over half a perfect crystal's. Glassy ones have 0.15 to 0.4 of it, and some lie between.", "The hybrid's gaps of these glasses can miss those of real films by about 2 eV either way. Silica's is 9.9 eV against a measured 8.9 (Afanas'ev and Stesmans, 2000)."], "this_stack": {"electron_barrier_ev": 2.777, "hole_barrier_ev": 3.289, "r2scan_gap_at_one_k_point_ev": 0.866}, "mean_of_all_stacks": {"electron_barrier_ev": 2.776, "hole_barrier_ev": 3.285, "percent_with_a_gap": 80.0}, "partly_crystallised": false, "strongest_bragg_peak_of_the_cations": 0.121, "mean_atom_of_the_channel_faces": {"bonds_to_insulator_anions": 2.125, "bonds_to_insulator_cations": 0.062, "bonds_along_the_face": 0.0, "share_with_under_four_bonds": 0.0}, "largest_force_left_ev_angstrom": 0.069, "quench_ps": 15.3, "structure_from_learned_potential": {"lattice_angstrom": [[11.361, 0.0, 0.0], [0.0, 11.361, 0.0], [0.0, 0.0, 30.273]], "sites_fractional": [["Ge", 0.9712, 0.9859, 0.4708], ["Ge", 0.2604, 0.2606, 0.4652], ["Ge", 0.9922, 0.4829, 0.4656], ["Ge", 0.2784, 0.769, 0.4681], ["Ge", 0.4855, 0.9808, 0.4779], ["Ge", 0.7855, 0.2684, 0.4691], ["Ge", 0.5248, 0.5119, 0.4723], ["Ge", 0.7659, 0.7421, 0.4737], ["Ge", 0.1246, 0.3694, 0.4191], ["Ge", 0.3821, 0.1194, 0.4251], ["Ge", 0.1277, 0.8806, 0.4258], ["Ge", 0.3829, 0.6211, 0.4243], ["Ge", 0.6293, 0.3708, 0.4253], ["Ge", 0.8733, 0.1224, 0.4195], ["Ge", 0.6294, 0.8745, 0.4294], ["Ge", 0.8801, 0.6247, 0.4208], ["Ge", 0.9998, 0.2468, 0.3739], ["Ge", 0.2514, 0.0026, 0.377], ["Ge", 0.0052, 0.7537, 0.3767], ["Ge", 0.2517, 0.5005, 0.3766], ["Ge", 0.5023, 0.2474, 0.3777], ["Ge", 0.7451, 0.9961, 0.3766], ["Ge", 0.505, 0.7518, 0.3782], ["Ge", 0.7498, 0.4998, 0.3763], ["Ge", 0.125, 0.125, 0.3284], ["Ge", 0.375, 0.375, 0.3284], ["Ge", 0.125, 0.625, 0.3284], ["Ge", 0.375, 0.875, 0.3284], ["Ge", 0.625, 0.125, 0.3284], ["Ge", 0.875, 0.375, 0.3284], ["Ge", 0.625, 0.625, 0.3284], ["Ge", 0.875, 0.875, 0.3284], ["Ge", 0.0, 0.0, 0.2815], ["Ge", 0.25, 0.25, 0.2815], ["Ge", 0.0, 0.5, 0.2815], ["Ge", 0.25, 0.75, 0.2815], ["Ge", 0.5, 0.0, 0.2815], ["Ge", 0.75, 0.25, 0.2815], ["Ge", 0.5, 0.5, 0.2815], ["Ge", 0.75, 0.75, 0.2815], ["Ge", 0.125, 0.375, 0.2346], ["Ge", 0.375, 0.125, 0.2346], ["Ge", 0.125, 0.875, 0.2346], ["Ge", 0.375, 0.625, 0.2346], ["Ge", 0.625, 0.375, 0.2346], ["Ge", 0.875, 0.125, 0.2346], ["Ge", 0.625, 0.875, 0.2346], ["Ge", 0.875, 0.625, 0.2346], ["Ge", 0.0, 0.25, 0.1876], ["Ge", 0.25, 0.0, 0.1876], ["Ge", 0.0, 0.75, 0.1876], ["Ge", 0.25, 0.5, 0.1876], ["Ge", 0.5, 0.25, 0.1876], ["Ge", 0.75, 0.0, 0.1876], ["Ge", 0.5, 0.75, 0.1876], ["Ge", 0.75, 0.5, 0.1876], ["Ge", 0.125, 0.125, 0.1407], ["Ge", 0.375, 0.375, 0.1407], ["Ge", 0.125, 0.625, 0.1407], ["Ge", 0.375, 0.875, 0.1407], ["Ge", 0.625, 0.125, 0.1407], ["Ge", 0.875, 0.375, 0.1407], ["Ge", 0.625, 0.625, 0.1407], ["Ge", 0.875, 0.875, 0.1407], ["Ge", 0.001, 0.0014, 0.0915], ["Ge", 0.2512, 0.2479, 0.0949], ["Ge", 0.9944, 0.5059, 0.0934], ["Ge", 0.2523, 0.7492, 0.0927], ["Ge", 0.4985, 0.0042, 0.0953], ["Ge", 0.7497, 0.2511, 0.0938], ["Ge", 0.5049, 0.499, 0.0917], ["Ge", 0.7421, 0.755, 0.0941], ["Ge", 0.1308, 0.3794, 0.0523], ["Ge", 0.3722, 0.1215, 0.0484], ["Ge", 0.1245, 0.8713, 0.045], ["Ge", 0.3931, 0.6379, 0.0463], ["Ge", 0.626, 0.3685, 0.0443], ["Ge", 0.871, 0.1282, 0.0461], ["Ge", 0.6269, 0.8898, 0.0483], ["Ge", 0.8594, 0.6309, 0.0465], ["Ge", 0.9911, 0.274, 0.006], ["Ge", 0.2673, 0.9823, 0.0001], ["Ge", 0.9665, 0.7761, 0.0024], ["Ge", 0.2467, 0.5203, 0.0098], ["Ge", 0.5104, 0.2236, 0.0004], ["Ge", 0.7434, 0.0126, 0.9964], ["Ge", 0.4932, 0.7915, 0.9986], ["Ge", 0.7592, 0.4828, 0.9952], ["Be", 0.7714, 0.331, 0.724], ["O", 0.6053, 0.049, 0.8849], ["O", 0.386, 0.7924, 0.8362], ["O", 0.3574, 0.2907, 0.5718], ["Be", 0.9039, 0.1662, 0.5403], ["Be", 0.1355, 0.0821, 0.5352], ["Be", 0.0958, 0.14, 0.9245], ["O", 0.1533, 0.5564, 0.6228], ["O", 0.859, 0.8422, 0.587], ["O", 0.0455, 0.2569, 0.9508], ["O", 0.066, 0.4872, 0.9236], ["O", 0.5175, 0.442, 0.6065], ["Be", 0.9872, 0.3768, 0.7198], ["O", 0.1522, 0.1394, 0.585], ["O", 0.9628, 0.6877, 0.9521], ["Be", 0.096, 0.6657, 0.5282], ["O", 0.4389, 0.2807, 0.9532], ["Be", 0.1837, 0.8226, 0.5548], ["Be", 0.5368, 0.9018, 0.6544], ["Be", 0.6039, 0.7568, 0.9063], ["Be", 0.9223, 0.6851, 0.8205], ["O", 0.3316, 0.7089, 0.7391], ["Ti", 0.982, 0.9584, 0.8587], ["Be", 0.7675, 0.7328, 0.581], ["O", 0.1311, 0.3636, 0.5718], ["Be", 0.0563, 0.591, 0.9564], ["Be", 0.4538, 0.5499, 0.5727], ["O", 0.0037, 0.0417, 0.9114], ["O", 0.7317, 0.4321, 0.6442], ["O", 0.2145, 0.059, 0.9536], ["O", 0.5846, 0.5577, 0.6813], ["Be", 0.7371, 0.0438, 0.6393], ["Be", 0.5694, 0.2303, 0.7245], ["Be", 0.1161, 0.7493, 0.8471], ["O", 0.8308, 0.0198, 0.8472], ["O", 0.0972, 0.1052, 0.7367], ["O", 0.1173, 0.3476, 0.7109], ["Be", 0.7123, 0.9685, 0.874], ["O", 0.206, 0.1908, 0.5125], ["Be", 0.9002, 0.9602, 0.9345], ["O", 0.5343, 0.3418, 0.6937], ["O", 0.551, 0.6414, 0.8874], ["Be", 0.2162, 0.2535, 0.5621], ["Be", 0.7309, 0.9128, 0.5917], ["O", 0.5901, 0.2535, 0.564], ["O", 0.5016, 0.4676, 0.5288], ["Ti", 0.7536, 0.5729, 0.6734], ["O", 0.1907, 0.1645, 0.8851], ["Be", 0.9017, 0.2007, 0.6725], ["O", 0.5481, 0.7871, 0.6908], ["O", 0.4376, 0.9095, 0.7653], ["O", 0.2853, 0.1181, 0.7996], ["Be", 0.1966, 0.4485, 0.9177], ["O", 0.521, 0.0254, 0.5313], ["O", 0.6827, 0.9179, 0.6473], ["O", 0.9282, 0.6334, 0.8682], ["Be", 0.3685, 0.1836, 0.7615], ["O", 0.8862, 0.3115, 0.6985], ["O", 0.6985, 0.2216, 0.7337], ["Be", 0.3713, 0.3994, 0.5348], ["O", 0.7683, 0.6361, 0.6184], ["O", 0.0327, 0.1832, 0.6559], ["Be", 0.191, 0.4776, 0.584], ["Be", 0.7324, 0.5678, 0.5265], ["O", 0.8874, 0.8646, 0.4937], ["O", 0.908, 0.8536, 0.8989], ["O", 0.0534, 0.5511, 0.5111], ["O", 0.3109, 0.2808, 0.7298], ["O", 0.6536, 0.6041, 0.4859], ["O", 0.7794, 0.7549, 0.7092], ["O", 0.4881, 0.1411, 0.7476], ["Be", 0.5787, 0.526, 0.9095], ["Be", 0.1367, 0.1394, 0.7876], ["O", 0.0504, 0.9387, 0.624], ["Be", 0.6825, 0.1552, 0.5569], ["Be", 0.2181, 0.6292, 0.746], ["O", 0.0139, 0.7895, 0.816], ["O", 0.4725, 0.8759, 0.6075], ["Ti", 0.4569, 0.6611, 0.6994], ["Be", 0.2453, 0.5631, 0.8223], ["O", 0.9912, 0.8778, 0.7347], ["Be", 0.3943, 0.3756, 0.7009], ["O", 0.3845, 0.5605, 0.8302], ["Be", 0.5136, 0.0061, 0.733], ["O", 0.2586, 0.0811, 0.6609], ["O", 0.817, 0.6812, 0.5289], ["O", 0.2365, 0.5081, 0.7724], ["O", 0.1321, 0.617, 0.9959], ["O", 0.3575, 0.6609, 0.6527], ["O", 0.8635, 0.348, 0.9035], ["O", 0.7777, 0.1811, 0.5184], ["Ti", 0.2879, 0.2443, 0.8432], ["Be", 0.3953, 0.0699, 0.6531], ["O", 0.1636, 0.8702, 0.866], ["Ti", 0.966, 0.7287, 0.7036], ["Be", 0.4788, 0.9931, 0.579], ["Be", 0.3817, 0.3987, 0.6099], ["Be", 0.4765, 0.8128, 0.797], ["O", 0.2888, 0.4703, 0.9561], ["O", 0.6507, 0.2578, 0.9134], ["Be", 0.3219, 0.8421, 0.7518], ["Be", 0.0328, 0.5373, 0.8668], ["O", 0.219, 0.7209, 0.5187], ["Be", 0.4779, 0.0766, 0.8761], ["Be", 0.9877, 0.8206, 0.6083], ["Ti", 0.1907, 0.9798, 0.6106], ["Be", 0.685, 0.8589, 0.6959], ["O", 0.0414, 0.7629, 0.5583], ["O", 0.2495, 0.8239, 0.6022], ["Be", 0.478, 0.664, 0.8429], ["Be", 0.38, 0.4776, 0.7828], ["O", 0.6611, 0.8116, 0.5667], ["Be", 0.7373, 0.356, 0.9166], ["O", 0.3745, 0.8814, 0.9792], ["Be", 0.9187, 0.7228, 0.905], ["O", 0.3634, 0.0009, 0.8802], ["Be", 0.8602, 0.519, 0.754], ["O", 0.4743, 0.9986, 0.6824], ["Be", 0.9151, 0.3299, 0.8579], ["O", 0.9963, 0.0782, 0.5184], ["Be", 0.5387, 0.7826, 0.5782], ["Be", 0.0208, 0.5817, 0.6239], ["O", 0.4411, 0.0996, 0.606], ["Be", 0.6639, 0.1221, 0.9235], ["O", 0.4548, 0.6821, 0.5759], ["Be", 0.2709, 0.0692, 0.9071], ["Be", 0.4667, 0.2083, 0.5777], ["O", 0.7757, 0.0342, 0.9387], ["O", 0.9584, 0.4288, 0.7646], ["O", 0.3828, 0.3548, 0.8112], ["Be", 0.7601, 0.9547, 0.7679], ["Be", 0.3978, 0.4376, 0.8556], ["O", 0.6084, 0.113, 0.979], ["O", 0.6667, 0.975, 0.7311], ["Be", 0.0824, 0.8154, 0.7681], ["Be", 0.7825, 0.7385, 0.7606], ["Be", 0.6717, 0.7889, 0.8263], ["O", 0.5918, 0.766, 0.9566], ["Be", 0.5897, 0.4293, 0.6507], ["O", 0.6742, 0.8344, 0.8738], ["Be", 0.039, 0.1857, 0.6058], ["Be", 0.989, 0.0112, 0.7535], ["Be", 0.9692, 0.3771, 0.9329], ["O", 0.8536, 0.0568, 0.7616], ["O", 0.9035, 0.5704, 0.7009], ["O", 0.8907, 0.9062, 0.9852], ["Be", 0.3781, 0.3901, 0.93], ["O", 0.0146, 0.4165, 0.8471], ["O", 0.8101, 0.1035, 0.6735], ["O", 0.1856, 0.9578, 0.545], ["O", 0.3318, 0.427, 0.6579], ["O", 0.8988, 0.3993, 0.9847], ["O", 0.7245, 0.4611, 0.7352], ["O", 0.7212, 0.4665, 0.5576], ["O", 0.0358, 0.0469, 0.8091], ["O", 0.21, 0.8741, 0.7777], ["O", 0.3908, 0.8602, 0.4897], ["Be", 0.9956, 0.374, 0.5796], ["O", 0.28, 0.3894, 0.8843], ["Be", 0.7565, 0.0999, 0.7223], ["O", 0.1519, 0.6181, 0.8514], ["O", 0.9401, 0.4866, 0.6008], ["Ti", 0.1595, 0.192, 0.6936], ["Be", 0.7982, 0.4905, 0.6005], ["Be", 0.3687, 0.7558, 0.6088], ["O", 0.3402, 0.3801, 0.4857], ["O", 0.4531, 0.5006, 0.7401], ["Be", 0.8839, 0.1169, 0.8103], ["O", 0.9968, 0.7159, 0.6451], ["O", 0.0987, 0.6886, 0.738], ["O", 0.1441, 0.2829, 0.7955], ["Ti", 0.2883, 0.9166, 0.8333], ["O", 0.8513, 0.6377, 0.7812], ["Be", 0.583, 0.4632, 0.7236], ["Be", 0.0102, 0.347, 0.8023], ["O", 0.6921, 0.4813, 0.94], ["O", 0.5682, 0.7191, 0.8061], ["Be", 0.9136, 0.7993, 0.5408], ["Be", 0.6014, 0.3947, 0.5647], ["Be", 0.5192, 0.2841, 0.9042], ["O", 0.9409, 0.2444, 0.5788], ["O", 0.7585, 0.8393, 0.7926], ["O", 0.4352, 0.2063, 0.8725], ["O", 0.3225, 0.4952, 0.5729], ["Be", 0.1989, 0.3603, 0.7542], ["O", 0.4905, 0.4256, 0.8966], ["O", 0.9074, 0.2464, 0.8192], ["Be", 0.2745, 0.5494, 0.6457], ["O", 0.7262, 0.0556, 0.5882], ["O", 0.8925, 0.3738, 0.4878]]}, "structure_after_r2scan": {"lattice_angstrom": [[11.361, 0.0, 0.0], [0.0, 11.361, 0.0], [0.0, 0.0, 30.273]], "sites_fractional": [["Ge", 0.9666, 0.982, 0.4689], ["Ge", 0.2552, 0.2555, 0.4626], ["Ge", 0.9884, 0.4797, 0.4637], ["Ge", 0.2749, 0.7675, 0.4665], ["Ge", 0.481, 0.9772, 0.4754], ["Ge", 0.7812, 0.2663, 0.4665], ["Ge", 0.5215, 0.5098, 0.4698], ["Ge", 0.7627, 0.7368, 0.4714], ["Ge", 0.1213, 0.3669, 0.4181], ["Ge", 0.3798, 0.1173, 0.4239], ["Ge", 0.1257, 0.8803, 0.4253], ["Ge", 0.3786, 0.6194, 0.4237], ["Ge", 0.6251, 0.3684, 0.4242], ["Ge", 0.8705, 0.12, 0.4182], ["Ge", 0.6275, 0.872, 0.4294], ["Ge", 0.8781, 0.6219, 0.4195], ["Ge", 0.9976, 0.2447, 0.3727], ["Ge", 0.2496, 0.001, 0.3758], ["Ge", 0.0037, 0.7525, 0.3758], ["Ge", 0.2499, 0.498, 0.3756], ["Ge", 0.5002, 0.2453, 0.3762], ["Ge", 0.7425, 0.9936, 0.3755], ["Ge", 0.5028, 0.7501, 0.3775], ["Ge", 0.7476, 0.4972, 0.3753], ["Ge", 0.125, 0.125, 0.3284], ["Ge", 0.375, 0.375, 0.3284], ["Ge", 0.125, 0.625, 0.3284], ["Ge", 0.375, 0.875, 0.3284], ["Ge", 0.625, 0.125, 0.3284], ["Ge", 0.875, 0.375, 0.3284], ["Ge", 0.625, 0.625, 0.3284], ["Ge", 0.875, 0.875, 0.3284], ["Ge", 0.0, 0.0, 0.2815], ["Ge", 0.25, 0.25, 0.2815], ["Ge", 0.0, 0.5, 0.2815], ["Ge", 0.25, 0.75, 0.2815], ["Ge", 0.5, 0.0, 0.2815], ["Ge", 0.75, 0.25, 0.2815], ["Ge", 0.5, 0.5, 0.2815], ["Ge", 0.75, 0.75, 0.2815], ["Ge", 0.125, 0.375, 0.2346], ["Ge", 0.375, 0.125, 0.2346], ["Ge", 0.125, 0.875, 0.2346], ["Ge", 0.375, 0.625, 0.2346], ["Ge", 0.625, 0.375, 0.2346], ["Ge", 0.875, 0.125, 0.2346], ["Ge", 0.625, 0.875, 0.2346], ["Ge", 0.875, 0.625, 0.2346], ["Ge", 0.0, 0.25, 0.1876], ["Ge", 0.25, 0.0, 0.1876], ["Ge", 0.0, 0.75, 0.1876], ["Ge", 0.25, 0.5, 0.1876], ["Ge", 0.5, 0.25, 0.1876], ["Ge", 0.75, 0.0, 0.1876], ["Ge", 0.5, 0.75, 0.1876], ["Ge", 0.75, 0.5, 0.1876], ["Ge", 0.125, 0.125, 0.1407], ["Ge", 0.375, 0.375, 0.1407], ["Ge", 0.125, 0.625, 0.1407], ["Ge", 0.375, 0.875, 0.1407], ["Ge", 0.625, 0.125, 0.1407], ["Ge", 0.875, 0.375, 0.1407], ["Ge", 0.625, 0.625, 0.1407], ["Ge", 0.875, 0.875, 0.1407], ["Ge", 0.0008, 0.0015, 0.0916], ["Ge", 0.2497, 0.2489, 0.095], ["Ge", 0.9933, 0.5058, 0.0932], ["Ge", 0.2512, 0.75, 0.0923], ["Ge", 0.4981, 0.0051, 0.095], ["Ge", 0.7488, 0.2523, 0.0937], ["Ge", 0.5027, 0.5008, 0.0919], ["Ge", 0.7423, 0.7545, 0.0939], ["Ge", 0.1286, 0.3795, 0.0511], ["Ge", 0.3696, 0.1224, 0.0477], ["Ge", 0.1235, 0.8718, 0.0438], ["Ge", 0.3906, 0.6379, 0.0447], ["Ge", 0.6226, 0.3692, 0.0438], ["Ge", 0.8713, 0.1297, 0.0455], ["Ge", 0.6262, 0.8893, 0.0478], ["Ge", 0.86, 0.6316, 0.0451], ["Ge", 0.9881, 0.2767, 0.0048], ["Ge", 0.2663, 0.9828, 0.9992], ["Ge", 0.9644, 0.7779, 0.0013], ["Ge", 0.2419, 0.5211, 0.0089], ["Ge", 0.5072, 0.2246, 0.9997], ["Ge", 0.7411, 0.017, 0.9967], ["Ge", 0.4917, 0.7938, 0.9979], ["Ge", 0.7559, 0.4836, 0.9949], ["Be", 0.7603, 0.3313, 0.7224], ["O", 0.5992, 0.0492, 0.8849], ["O", 0.3727, 0.7944, 0.834], ["O", 0.3491, 0.286, 0.5678], ["Be", 0.8942, 0.1619, 0.5378], ["Be", 0.1268, 0.0786, 0.533], ["Be", 0.0889, 0.1442, 0.9221], ["O", 0.1458, 0.5528, 0.6196], ["O", 0.8522, 0.8379, 0.5844], ["O", 0.0406, 0.2594, 0.9491], ["O", 0.0598, 0.4887, 0.9221], ["O", 0.5078, 0.4373, 0.604], ["Be", 0.9772, 0.3754, 0.7181], ["O", 0.1424, 0.1365, 0.5825], ["O", 0.961, 0.6916, 0.9502], ["Be", 0.0913, 0.663, 0.5262], ["O", 0.4342, 0.2776, 0.9518], ["Be", 0.1778, 0.8199, 0.553], ["Be", 0.5287, 0.898, 0.6515], ["Be", 0.5973, 0.7585, 0.9051], ["Be", 0.9126, 0.6873, 0.8189], ["O", 0.3168, 0.711, 0.7351], ["Ti", 0.9738, 0.9611, 0.8572], ["Be", 0.7606, 0.7278, 0.5785], ["O", 0.1221, 0.3595, 0.5691], ["Be", 0.0525, 0.5934, 0.9546], ["Be", 0.4457, 0.5459, 0.5697], ["O", 0.9977, 0.0447, 0.9098], ["O", 0.7203, 0.428, 0.6421], ["O", 0.2117, 0.0581, 0.9525], ["O", 0.5739, 0.5551, 0.6779], ["Be", 0.7285, 0.0403, 0.6364], ["Be", 0.5572, 0.2309, 0.7241], ["Be", 0.1059, 0.7532, 0.8445], ["O", 0.8214, 0.0213, 0.8454], ["O", 0.0851, 0.1048, 0.7345], ["O", 0.1073, 0.3469, 0.7088], ["Be", 0.7045, 0.9688, 0.8715], ["O", 0.1974, 0.1859, 0.5097], ["Be", 0.8953, 0.9626, 0.9336], ["O", 0.5173, 0.3432, 0.6944], ["O", 0.5413, 0.6432, 0.8871], ["Be", 0.207, 0.2497, 0.5589], ["Be", 0.7236, 0.908, 0.5887], ["O", 0.581, 0.2486, 0.5617], ["O", 0.4951, 0.464, 0.526], ["Ti", 0.744, 0.5686, 0.6714], ["O", 0.186, 0.1646, 0.8834], ["Be", 0.8897, 0.2012, 0.6701], ["O", 0.5404, 0.7853, 0.6889], ["O", 0.4264, 0.9076, 0.7624], ["O", 0.2749, 0.1165, 0.7974], ["Be", 0.189, 0.4446, 0.9171], ["O", 0.5129, 0.0257, 0.5288], ["O", 0.6752, 0.9139, 0.6445], ["O", 0.9195, 0.6364, 0.8667], ["Be", 0.3554, 0.1748, 0.7579], ["O", 0.8756, 0.3103, 0.6971], ["O", 0.6866, 0.2224, 0.7322], ["Be", 0.3645, 0.3957, 0.5312], ["O", 0.7597, 0.6317, 0.616], ["O", 0.02, 0.1827, 0.653], ["Be", 0.1821, 0.4741, 0.5805], ["Be", 0.729, 0.5613, 0.524], ["O", 0.8838, 0.8588, 0.4912], ["O", 0.9007, 0.8567, 0.8975], ["O", 0.05, 0.5475, 0.5094], ["O", 0.2986, 0.2729, 0.7264], ["O", 0.6514, 0.599, 0.4835], ["O", 0.7709, 0.7543, 0.7072], ["O", 0.4768, 0.1371, 0.7449], ["Be", 0.5706, 0.5274, 0.9092], ["Be", 0.1258, 0.1411, 0.7857], ["O", 0.0424, 0.9346, 0.6221], ["Be", 0.6738, 0.1506, 0.554], ["Be", 0.2069, 0.6294, 0.7439], ["O", 0.0026, 0.7927, 0.8138], ["O", 0.4673, 0.8715, 0.6043], ["Ti", 0.4485, 0.6598, 0.6988], ["Be", 0.2356, 0.5642, 0.8207], ["O", 0.9811, 0.8785, 0.7319], ["Be", 0.3768, 0.3509, 0.6931], ["O", 0.3736, 0.5624, 0.8306], ["Be", 0.5039, 0.0028, 0.7297], ["O", 0.2479, 0.0808, 0.6587], ["O", 0.8127, 0.6757, 0.5267], ["O", 0.231, 0.5093, 0.7702], ["O", 0.1293, 0.6182, 0.9938], ["O", 0.3513, 0.652, 0.6503], ["O", 0.8568, 0.3513, 0.9021], ["O", 0.769, 0.1774, 0.5155], ["Ti", 0.2854, 0.2443, 0.8414], ["Be", 0.3843, 0.0663, 0.6504], ["O", 0.1535, 0.8746, 0.8634], ["Ti", 0.9558, 0.7273, 0.7018], ["Be", 0.4693, 0.9887, 0.576], ["Be", 0.3723, 0.3928, 0.6055], ["Be", 0.4639, 0.8124, 0.7949], ["O", 0.2813, 0.4651, 0.9554], ["O", 0.6459, 0.2584, 0.9133], ["Be", 0.3094, 0.8423, 0.7489], ["Be", 0.0244, 0.54, 0.865], ["O", 0.2136, 0.7194, 0.5169], ["Be", 0.4724, 0.077, 0.875], ["Be", 0.9801, 0.816, 0.6063], ["Ti", 0.1821, 0.9771, 0.6083], ["Be", 0.6768, 0.8569, 0.6934], ["O", 0.0359, 0.7596, 0.5564], ["O", 0.2443, 0.8218, 0.6003], ["Be", 0.4677, 0.6657, 0.8426], ["Be", 0.3756, 0.485, 0.7819], ["O", 0.6547, 0.8062, 0.5631], ["Be", 0.7314, 0.3579, 0.9164], ["O", 0.3737, 0.8833, 0.9778], ["Be", 0.9122, 0.7257, 0.9037], ["O", 0.3568, 0.0028, 0.8775], ["Be", 0.8529, 0.5201, 0.7519], ["O", 0.4645, 0.995, 0.679], ["Be", 0.907, 0.3324, 0.8562], ["O", 0.9881, 0.0743, 0.5167], ["Be", 0.5318, 0.778, 0.5749], ["Be", 0.0129, 0.5776, 0.622], ["O", 0.4266, 0.0941, 0.6027], ["Be", 0.659, 0.1221, 0.9235], ["O", 0.4471, 0.6778, 0.5729], ["Be", 0.264, 0.0676, 0.9056], ["Be", 0.4567, 0.2017, 0.5739], ["O", 0.7726, 0.0381, 0.939], ["O", 0.9492, 0.4286, 0.7628], ["O", 0.3747, 0.3577, 0.8097], ["Be", 0.7497, 0.9552, 0.7651], ["Be", 0.3886, 0.4394, 0.8552], ["O", 0.6044, 0.1132, 0.9787], ["O", 0.657, 0.975, 0.7282], ["Be", 0.071, 0.8161, 0.7658], ["Be", 0.773, 0.7388, 0.7585], ["Be", 0.6609, 0.79, 0.8244], ["O", 0.5898, 0.771, 0.9553], ["Be", 0.5779, 0.4312, 0.6486], ["O", 0.6663, 0.8352, 0.8717], ["Be", 0.0292, 0.1838, 0.603], ["Be", 0.9774, 0.0114, 0.751], ["Be", 0.9626, 0.3793, 0.9317], ["O", 0.8428, 0.0578, 0.7593], ["O", 0.8937, 0.5685, 0.6991], ["O", 0.8905, 0.9086, 0.9841], ["Be", 0.3719, 0.3873, 0.9295], ["O", 0.0069, 0.4187, 0.8453], ["O", 0.7968, 0.1051, 0.6707], ["O", 0.1779, 0.9546, 0.5429], ["O", 0.3184, 0.4147, 0.6533], ["O", 0.8939, 0.4001, 0.9832], ["O", 0.7145, 0.4618, 0.7328], ["O", 0.714, 0.4609, 0.5555], ["O", 0.0253, 0.0483, 0.8071], ["O", 0.1986, 0.8752, 0.7754], ["O", 0.3889, 0.8558, 0.4879], ["Be", 0.9864, 0.371, 0.5773], ["O", 0.2721, 0.3878, 0.883], ["Be", 0.7444, 0.101, 0.7198], ["O", 0.1413, 0.6221, 0.8483], ["O", 0.9314, 0.4824, 0.5992], ["Ti", 0.1462, 0.1903, 0.691], ["Be", 0.7892, 0.4864, 0.5987], ["Be", 0.3615, 0.7493, 0.6067], ["O", 0.3329, 0.3774, 0.4825], ["O", 0.459, 0.5241, 0.744], ["Be", 0.8742, 0.1183, 0.8084], ["O", 0.9881, 0.7116, 0.6432], ["O", 0.0862, 0.6875, 0.7369], ["O", 0.1352, 0.2833, 0.7932], ["Ti", 0.2778, 0.9205, 0.8304], ["O", 0.8429, 0.6391, 0.7793], ["Be", 0.5719, 0.4675, 0.7227], ["Be", 0.0016, 0.3484, 0.8006], ["O", 0.6852, 0.4823, 0.9398], ["O", 0.5562, 0.7208, 0.8054], ["Be", 0.9083, 0.7946, 0.5386], ["Be", 0.594, 0.3894, 0.5627], ["Be", 0.515, 0.2846, 0.9032], ["O", 0.9311, 0.2417, 0.5758], ["O", 0.7466, 0.84, 0.7901], ["O", 0.4323, 0.2076, 0.8703], ["O", 0.3142, 0.4904, 0.5693], ["Be", 0.1887, 0.3586, 0.752], ["O", 0.483, 0.426, 0.8958], ["O", 0.899, 0.2477, 0.8179], ["Be", 0.2664, 0.5428, 0.6429], ["O", 0.7187, 0.0507, 0.5851], ["O", 0.8868, 0.3721, 0.4855]]}, "definitions": "The barrier for holes is the channel's valence edge less the insulator's, and that for electrons is the insulator's conduction edge less the channel's. By our own rule, the glass's valence edge passes over one filled level for every 20 anions, which in oxides usually puts it 0.2 to 0.7 eV under the highest, and with nitrogen can put it further. Its conduction edge passes over up to as many empty levels that are spread over fewer than ten atoms.", "run_times": ["r²SCAN and HSE06 on the channel's crystal in our DFT code (8 atoms): 44 s on 16 vCPUs (Intel Xeon).", "melt, quench and vibrations of the glass with PET-MAD, 6 runs (143 atoms): 4,485 to 5,767 s each on 4 vCPUs (AMD EPYC).", "r²SCAN relaxation of the glass in our DFT code, 6 runs (143 atoms): 129 to 551 s each on 16 vCPUs (AMD EPYC, Intel Xeon).", "levels of the glass in our DFT code, once with HSE06 and twice with dielectric-dependent PBE0, 6 runs (143 atoms): 207 to 788 s each on 16 vCPUs (AMD EPYC, Intel Xeon).", "melt and quench of the insulator on the channel with PET-MAD, 10 runs (278 atoms): 787 to 2,711 s each on 16 vCPUs (AMD EPYC, Intel Xeon).", "r²SCAN relaxation of the stack in our DFT code, 10 runs (278 atoms): 157 to 443 s each on 16 vCPUs (AMD EPYC, Intel Xeon)."]}